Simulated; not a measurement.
{"formula": "Se2Br2", "space_group": "Aea2", "property": "relaxed structure and formation energy", "method": {"name": "r²SCAN+rVV10", "program": "dft", "known_error": "On crystals of molecules or chains in our tests, it missed measured formation enthalpies by 0.07 eV per atom and volumes by 3% on average. Its competing phases and elements may have used any of our builds. Put on one zero, their energies agreed within 0.13 meV per atom in nine of ten, but about one magnetic run in fifty ended in another state."}, "notes": ["A learned potential took the relaxation's first steps, and DFT finished it. No distortion of lower symmetry was looked for, except any that an order of spins or orbitals brings, so the crystal may be unstable against one.", "The hull is built from a list of measured and predicted phases of these elements, in the same method. Most of those were relaxed by a learned potential and then loosely by DFT, which in a few left the potential's cell as it was.", "The cohesive energy is relative to free atoms, and not to free molecules."], "caution": "Some of these results are doubtful; see the notes after them.", "values": {"formation_energy_eV_per_atom": -0.095, "energy_above_hull_meV_per_atom": 1, "cohesive_energy_eV_per_atom": 2.19, "band_gap_eV": 1.51, "gap_is_direct": false, "least_direct_gap_eV": 1.86, "density_g_per_cm3": 4.41, "volume_Å3_per_atom": 29.91, "magnetic_order": "none", "dimensions_of_bonding": 0, "is_polar": true, "nearest_neighbours_Å": {"Se–Se": 2.26, "Se–Br": 2.41}, "neighbours": {"Se": "1 Se at 2.26 Å and 1 Br at 2.41 Å (Se–Se–Br 109°)", "Br": "1 Se at 2.41 Å"}, "lowest_mixture_of_other_formulas": [{"formula": "SeBr4", "space_group": "C2/c", "share_of_atoms": 0.625, "formation_energy_eV_per_atom": -0.154, "structure_is_by_analogy": true}, {"formula": "Se", "share_of_atoms": 0.375}], "energy_above_that_mixture_meV_per_atom": 1}, "measured": ["Measured at an unlisted temperature: a = 14.069 Å, b = 6.744 Å and c = 5.309 Å (Zeitschrift für Naturforschung B 38, 1, 1983; COD 7222752). The relaxed volume is 5.0% smaller. In the measured cell, the relaxed fractional coordinates put every atom within 0.05 Å of its measured place. One Se atom's nearest Br in the measured crystal lies at 2.36 Å, and in the relaxed one those two lie 2.41 Å apart. Either the calculation or the measurement may be at fault, since published coordinates are often much less sure than the cell.", "Measured: volume 31.48 Å³/atom (diffraction)."], "structure": {"cell": {"a": 14.528, "b": 6.495, "c": 5.071}, "sites": [["Se", "8b", 0.0508, 0.132, 0], ["Br", "8b", 0.1684, 0.065, 0.3233]], "relaxed_in": "r²SCAN+rVV10", "before_relaxation": {"source": "a measured one from the Crystallography Open Database", "space_group": "Aea2", "cell": {"a": 14.069, "b": 6.744, "c": 5.309}, "sites": [["Se", "8b", 0.0518, 0.1277, 0], ["Br", "8b", 0.1664, 0.0611, 0.3126]]}}, "notes_on_the_results": {"notes": ["Its volume ends 5% smaller than in the measured structure from which it began. The calculation leaves out thermal and zero-point expansion.", "The strongest bonds, judged by their lengths, form separate Se₂Br₂ groups, and the shortest contact between those is Se–Se at 3.31 Å.", "The formation energy is relative to trigonal Se and solid Br₂.", "Another structure of this formula, a measured one (COD 7222750) in space group P2_1/c, lies 9 meV per atom above the crystal.", "No moments survive from a start with parallel spins.", "The band gap is indirect, from a point near k = (0.18, 0.03, 0.42) to Γ. The least direct gap lies at Γ. Here k is in the reciprocal axes of the conventional cell.", "In our tests on crystals of molecules, so narrow a gap in r²SCAN+rVV10 was typically 25 to 40% narrower than HSE06's, which may itself be too narrow."]}, "run_times": {"relaxation_and_ground_state": ["r²SCAN+rVV10 single point (8 atoms, 48 k-points, spin-polarised): 23 s on 4 vCPUs (AMD EPYC).", "r²SCAN+rVV10 relaxation, 2 runs (8 atoms, 48 k-points): 15 s (2 steps) and 35 s (9 steps) on 4 vCPUs (AMD EPYC).", "r²SCAN+rVV10 relaxation (8 atoms, 216 k-points, 5 steps): 11 s on 16 vCPUs (AMD EPYC).", "r²SCAN+rVV10 single point with band energies (8 atoms, 48 k-points, bands at 83 k-points): 9 s on 16 vCPUs (AMD EPYC).", "r²SCAN+rVV10 single point with band energies, 2 runs (8 atoms, 48 k-points): 12 s (bands at 34 k-points) and 15 s (bands at 12 k-points) on 4 vCPUs (AMD EPYC).", "Together these used 12 vCPU-minutes."]}}